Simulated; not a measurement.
{"formula": "SrHf(PO4)2", "space_group": "C2/c", "property": "band gap", "method": {"name": "HSE06, without phonons or spin–orbit coupling, but for the values that name the coupling", "program": "dft"}, "notes": ["The change that spin–orbit coupling makes to the gap is from HSE06 made self-consistent with it.", "Coordinates of k are in the reciprocal axes of the conventional cell."], "caution": "The crystal's structure or ground state is in some doubt; see the notes after the results.", "structure": {"cell": {"a": 16.957, "b": 5.293, "c": 8.345, "beta": 117.28}, "sites": [["Sr", "4e", 0, 0.6737, 0.25], ["Hf", "4c", 0.25, 0.25, 0], ["P", "8f", 0.1373, 0.2358, 0.2508], ["O", "8f", 0.0463, 0.2835, 0.0981], ["O", "8f", 0.1403, 0.0198, 0.8451], ["O", "8f", 0.1602, 0.4532, 0.3913], ["O", "8f", 0.2116, 0.2273, 0.1951]], "relaxed_in": "r²SCAN", "starting_structure": "a guess, made by putting other elements into another crystal's structure, and relaxing or resizing it with learned potentials"}, "values": {"band_gap_eV": 6.95, "gap_type": "direct", "valence_top_at": "zone-boundary point k = (1, 0, 0)", "conduction_bottom_at": "zone-boundary point k = (1, 0, 0)", "least_direct_gap_eV": 6.95, "band_gap_with_spin_orbit_eV": 6.93, "least_direct_gap_with_spin_orbit_eV": 6.93}, "ground_state": {"method": "r²SCAN", "program": "dft", "energy_above_hull_meV_per_atom": 4, "band_gap_eV": 5.7, "band_gap_with_spin_orbit_eV": 5.67, "magnetic_order": "none"}, "notes_on_the_results": {"notes": ["The remaining notes are on the crystal's structure and ground state.", "Learned potentials relaxed some other structures of this formula and put them higher, and DFT didn't calculate them, so one may still be lower."], "on_the_method": {"known_error": "In our tests on 19 crystals other than halides to which it gave over 6 eV, HSE06 missed the measured gap, mostly an edge of absorption, by 0.65 eV on average, and was usually too narrow."}}, "run_times": {"this_property": ["HSE06 single point with band energies (24 atoms, 16 k-points, bands at 3 k-points): 19 s on 16 vCPUs (AMD EPYC).", "HSE06 single point (24 atoms, 16 k-points): 16 s on 16 vCPUs (AMD EPYC).", "HSE06+SOC single point (24 atoms, 16 k-points): 77 s on 16 vCPUs (AMD EPYC).", "Together these used 30 vCPU-minutes."]}}